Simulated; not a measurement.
{"formula": "Gd3Y5O12", "space_group": "P1", "property": "refractive index and optical absorption", "method": {"name": "r²SCAN by independent particles, moved to HSE06's gap, without excitons, local fields, phonons or spin–orbit coupling", "program": "dft", "known_error": "We have no test on magnets, and in our tests on 54 other crystals with direct gaps over 1.2 eV, it missed the refractive index measured below the gap by 3% on average."}, "notes": ["In a magnet one shift for all transitions is crude, and those within an ion's own shell, which colour many such crystals, are missing. r²SCAN misplaces the f levels of Gd, so the transitions from or to them are unreliable.", "The remaining notes are on the crystal's structure and ground state.", "The gap in r²SCAN is typically 20 to 30% too narrow, by our tests.", "r²SCAN can choose the wrong magnetic order, or give one to a crystal that really has none."], "caution": "The crystal's structure or ground state is in some doubt; see the notes after the results.", "values": {"refractive_index_at_long_wavelengths": 1.91, "electronic_permittivity": 3.65, "refractive_index_at_589_nm": 1.94, "birefringence_at_long_wavelengths": 0.0, "birefringence_at_589_nm": 0.0, "abbe_number": 43, "onset_of_direct_absorption_at_1_per_μm_eV": 5.52, "onset_above_band_gap_eV": 0.12, "onset_of_direct_absorption_at_10_per_μm_eV": 6.27, "direct_absorption_at_589_nm_per_μm": 0, "efficiency_of_an_ideal_solar_cell_0.5_μm_thick_by_direct_absorption_percent": 0.0}, "structure": {"cell": {"a": 9.242, "b": 9.25, "c": 9.251, "alpha": 109.49, "beta": 109.4, "gamma": 109.46}, "sites": [["Gd", "1a", 0, 0, 0], ["Gd", "1a", 0.0315, 0.7498, 0.2182], ["Gd", "1a", 0.2193, 0.968, 0.6878], ["Gd", "1a", 0.2836, 0.4677, 0.2509], ["Gd", "1a", 0.5017, 0.9365, 0.4358], ["Gd", "1a", 0.7816, 0.4668, 0.7489], ["Y", "1a", 0.0005, 0.4988, 0.5008], ["Y", "1a", 0.2492, 0.219, 0.4696], ["Y", "1a", 0.2513, 0.7161, 0.967], ["Y", "1a", 0.4679, 0.6848, 0.7191], ["Y", "1a", 0.4998, 0.4355, 0.936], ["Y", "1a", 0.5346, 0.2509, 0.2185], ["Y", "1a", 0.7171, 0.9681, 0.1848], ["Y", "1a", 0.7506, 0.2182, 0.9693], ["Y", "1a", 0.7508, 0.7173, 0.4668], ["Y", "1a", 0.9677, 0.1849, 0.7171], ["O", "1a", 0.0135, 0.7483, 0.9559], ["O", "1a", 0.0193, 0.2598, 0.9973], ["O", "1a", 0.0234, 0.4458, 0.7276], ["O", "1a", 0.2085, 0.4463, 0.4598], ["O", "1a", 0.2198, 0.2313, 0.7098], ["O", "1a", 0.2404, 0.6764, 0.1947], ["O", "1a", 0.2615, 0.7568, 0.7401], ["O", "1a", 0.2848, 0.2071, 0.2322], ["O", "1a", 0.2928, 0.993, 0.4801], ["O", "1a", 0.479, 0.9878, 0.2031], ["O", "1a", 0.4826, 0.178, 0.9399], ["O", "1a", 0.4907, 0.6862, 0.9797], ["O", "1a", 0.5144, 0.4899, 0.198], ["O", "1a", 0.5178, 0.4565, 0.6966], ["O", "1a", 0.5252, 0.7288, 0.5132], ["O", "1a", 0.7109, 0.1861, 0.7007], ["O", "1a", 0.7158, 0.9476, 0.9265], ["O", "1a", 0.7397, 0.4783, 0.4969], ["O", "1a", 0.7634, 0.9573, 0.4358], ["O", "1a", 0.7785, 0.4862, 0.0097], ["O", "1a", 0.7939, 0.2497, 0.2393], ["O", "1a", 0.9784, 0.704, 0.4271], ["O", "1a", 0.9795, 0.9812, 0.2416], ["O", "1a", 0.9859, 0.9454, 0.7349]], "relaxed_in": "r²SCAN", "starting_structure": "a calculated one from the Materials Project"}, "ground_state": {"method": "r²SCAN", "program": "dft", "energy_above_hull_meV_per_atom": 1, "magnetic_order": "ferrimagnetic", "kind_of_order_is_decided_in_this_method": false}, "notes_on_the_results": {"notes": ["Every transition is moved up by 1.12 eV, which makes the least direct gap 5.44 eV, as in HSE06. The band gap in HSE06 is 5.40 eV, and without a phonon or the flip of a spin nothing is absorbed between the two.", "The transition across r²SCAN's least direct gap, at Γ, is allowed: its Kane energy 2|p|²/m is 1.20 eV, as a mean over polarisations. That is summed over the 2 transitions within about 0.03 eV of the lowest. Another strong transition lies only 0.09 eV higher, and isn't counted.", "The polarisations' onsets lie close together: their spread, from where one reaches 1 per μm to where all do, is 0.06 eV.", "Up to 12 eV, the mean ε₂, smoothed, has a peak of 5.3 at 11.1 eV.", "The onsets share the error of HSE06's gap. In our tests on crystals other than halides to which it gave 4 to 6 eV, HSE06 missed 14 measured band gaps by 0.4 eV on average, nearly always too narrow, and 28 edges of absorption by as much, either way.", "The remaining notes are on the crystal's structure and ground state.", "The magnetic order is undecided, since the lowest states are too close to rank with confidence.", "The gap depends on the order: in r²SCAN and on the same k-points, another state, with opposed spins and no net moment, has a gap that is 0.06 eV wider."]}, "run_times": {"this_property": ["HSE06 single point with band energies (40 atoms, 2×2×2 k-mesh, bands at 2 k-points, spin-polarised): 55 s on 32 vCPUs (AMD EPYC).", "r²SCAN single point with independent-particle optics, 2 runs (40 atoms, 4×4×4 k-mesh, spin-polarised): 9.6 min (1 k-point for the optics, 193 empty bands) and 61 min (249 empty bands) on 16 vCPUs (AMD EPYC).", "Together these used 19 vCPU-hours."]}}